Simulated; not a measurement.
{"formula": "FePt2Be", "space_group": "P4/mmm", "property": "electric field gradients and quadrupole couplings", "method": {"name": "r²SCAN", "program": "dft", "known_error": "These runs use the DFT code's usual PAW data, as the ground state did."}, "notes": ["The gradients are for atoms at rest. Vzz is the tensor's principal value of largest size. A coupling is the size of eQVzz/h, for the isotope's tabulated quadrupole moment Q (Stone, IAEA, INDC(NDS)-0833, 2021).", "Spin–orbit coupling is left out, which can move the gradients at and beside Pt. In our tests it moved some heavy elements' by next to nothing, and Bi's in Bi₂Se₃ by over half.", "We haven't compared a gradient at Pt with measurement, so the known error doesn't cover it.", "The gradients are those of the magnetic state, whose order, uneven filling of the orbitals or slight distortion can give a site a gradient or an asymmetry that the structure's symmetry forbids. Where it makes a site's atoms differ, the largest is given. An NQR line leaves out the hyperfine field of that order, which would split it.", "The remaining notes are on the crystal's structure and ground state.", "r²SCAN can give a metal moments that are too large, or that the real one lacks, and can choose the wrong order."], "caution": "Some of these results are doubtful; see the notes after them.", "structure": {"cell": {"a": 2.749, "c": 6.684}, "sites": [["Fe", "1a", 0, 0, 0], ["Pt", "2h", 0.5, 0.5, 0.2806], ["Be", "1b", 0, 0, 0.5]], "relaxed_in": "r²SCAN", "starting_structure": "a calculated one, made by putting other elements into a structure from the Materials Project or the Crystallography Open Database and relaxing it with the learned potential PET-OMat"}, "values": {"sites": {"Fe": {"Vzz_1e21_V_per_m2": 4.02, "asymmetry": 0.0}, "Pt": {"Vzz_1e21_V_per_m2": 8.35, "asymmetry": 0.0, "Vzz_axis": "along c"}, "Be": {"Vzz_1e21_V_per_m2": -0.07, "asymmetry": 0.0, "isotope": "9Be", "quadrupole_coupling_size_MHz": 0.087, "highest_NQR_line_MHz": 0.043}}}, "ground_state": {"method": "r²SCAN", "program": "dft", "energy_above_hull_meV_per_atom": 0, "magnetic_order": "ferromagnetic"}, "notes_on_the_results": {"notes": ["By Löwdin's projections in the DFT code, Pt's d orbitals hold 8.97 electrons, and dxy + dx²−y² − (dxz + dyz)/2 − dz² is −0.06, with z along the axis of Vzz. These counts move charge from anions to cations, so they compare only between sites with like neighbours, and to about 0.03 electron. A positive imbalance makes Vzz more positive, but uneven p orbitals, which aren't counted, often outweigh it.", "The gradient at Pt is what is left of large parts that cancel.", "At Fe and Be, a coarser mesh of k-points may change the gradient by up to a quarter, or by 0.04 × 10²¹ V/m² where it is small."]}, "run_times": {"this_property": ["r²SCAN single point with electric field gradients (4 atoms, 19,800 k-points, spin-polarised): 33 s on 16 vCPUs (Intel Xeon).", "r²SCAN single point with electric field gradients on a coarser k-mesh as a check (4 atoms, 7,744 k-points, spin-polarised): 66 s on 4 vCPUs (Intel Xeon).", "r²SCAN single point (4 atoms, 4,624 k-points, spin-polarised): 65 s on 4 vCPUs (Intel Xeon).", "Together these used 18 vCPU-minutes."]}}